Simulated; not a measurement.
{"formula": "V4C2AsS", "space_group": "P-6m2", "property": "Bader charges", "method": {"name": "r²SCAN, with Bader's analysis of the density", "program": "our DFT code", "known_error": "In our tests on over 100 crystals, our DFT code's and VASP's mean charges of an element differed by 0.01 e in the median, and by about 0.3 e at most, in perchlorates, where our DFT code's match a calculation with all the electrons."}, "notes": ["Sites are numbered by element in the order of the structure's list, and are given only where an element's atoms differ by 0.05 e or more.", "A Bader charge is not an oxidation state: in a salt it's usually smaller, and in an alloy it also counts how the atoms share the space.", "Our own script averages the atoms' charges, and gives any maximum of the density on a bond between two like atoms of a non-metal or metalloid to those atoms.", "Electrons between the atoms, as in an electride, count as an atom's unless the density has a maximum there."], "structure": {"cell": {"a": 3.112, "c": 10.948}, "sites": [["V", "2g", 0, 0, 0.3502], ["V", "2h", "1/3", "2/3", 0.1649], ["C", "2i", "2/3", "1/3", 0.2562], ["As", "1a", 0, 0, 0], ["S", "1d", "1/3", "2/3", 0.5]], "relaxed_in": "r²SCAN", "starting_structure": "a calculated one from the Open Quantum Materials Database"}, "values": {"mean_charges_e": {"V": 1.4, "C": -1.76, "As": -0.92, "S": -1.15}, "charges_of_unlike_sites_e": {"V1": 1.44, "V2": 1.35}, "mean_basin_volumes_Å3": {"V": 8.5, "C": 11.1, "As": 18.7, "S": 17.0}}, "ground_state": {"method": "r²SCAN", "program": "our DFT code", "energy_above_hull_meV_per_atom": 64, "magnetic_order": "none"}, "run_times": {"this_property": ["Our DFT code, r²SCAN single point with Bader charges (8 atoms, 1,280 k-points): 23 s on 4 vCPUs (AMD EPYC)."]}}